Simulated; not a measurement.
{"formula": "Zr6Fe2Pt", "space_group": "Immm", "property": "relaxed structure and formation energy", "method": {"name": "r²SCAN", "program": "dft", "known_error": "On magnetic metals in our tests, it missed measured formation enthalpies by 0.08 eV per atom and volumes by 2% on average. Its competing phases and elements may have used any of our builds. Put on one zero, their energies agreed within 0.13 meV per atom in nine of ten, but about one magnetic run in fifty ended in another state."}, "notes": ["A learned potential took the relaxation's first steps, and DFT finished it. No distortion of lower symmetry was looked for, except any that an order of spins or orbitals brings, so the crystal may be unstable against one.", "The values with spin–orbit coupling rest on a further run, with no atom moved and the spins started along c. All the others leave it out.", "The hull is built from a list of measured and predicted phases of these elements, in the same method. Most of those were relaxed by a learned potential and then loosely by DFT, which in a few left the potential's cell as it was.", "In our tests the cohesive energies of 22 transition metals missed by 0.4 eV per atom on average, and a compound carries its elements' errors in proportion.", "The states at the Fermi level are averaged over about 0.1 eV.", "A label such as Zr1 counts that element's sites, in the structure's order.", "The formation energy is relative to ω-Zr (lower in r²SCAN than its usual form), ferromagnetic bcc Fe and fcc Pt.", "Our list of phases has no other structure of this formula, so none was compared.", "r²SCAN puts the magnetic metals Cr, Fe and Co too low in energy beside many of their compounds, so one that has been made can seem unstable, most of all where that element is among its competing phases. In our tests, the formation energies of CoSb, Co₂P, Zr₂Co, HfCo₂, FeGe, FeSi and Cr₃Si lay about 0.1 to 0.2 eV per atom above measured ones, but those of Pt's alloys with Cr or Fe (CrPt₃, FePt, FePt₃ and Fe₃Pt) lay about as far below.", "r²SCAN can give a metal moments that are too large, or that the real one lacks, and can choose the wrong order."], "caution": "Some of these results are doubtful; see the notes after them.", "values": {"formation_energy_eV_per_atom": -0.233, "energy_above_hull_meV_per_atom": 113, "cohesive_energy_eV_per_atom": 5.69, "band_gap_eV": 0.0, "states_at_fermi_level_per_eV_per_atom": 0.82, "unenhanced_sommerfeld_coefficient_mJ_per_K2_per_mol_of_atoms": 1.92, "density_g_per_cm3": 8.14, "volume_Å3_per_atom": 19.37, "magnetic_order": "ferrimagnetic", "kind_of_order_is_decided_in_this_method": false, "net_moment_μB_per_formula_unit": 0.25, "formation_energy_with_spin_orbit_eV_per_atom": -0.234, "band_gap_with_spin_orbit_eV": 0.0, "states_at_fermi_level_with_spin_orbit_per_eV_per_atom": 0.82, "dimensions_of_bonding": 3, "is_polar": false, "nearest_neighbours_Å": {"Fe–Fe": 2.1, "Zr–Fe": 2.56, "Zr–Pt": 2.82}, "neighbours": {"Zr1": "2 Fe at 2.58 and 2.96 Å, 2 Pt at 2.82 and 2.89 Å and 9 Zr at 3.21 to 3.40 Å", "Zr2": "3 Fe (1 at 2.56 and 2 at 2.70 Å), 1 Pt at 3.12 Å and 10 Zr at 3.17 to 3.43 Å", "Zr3": "3 Fe (1 at 2.74 and 2 at 2.76 Å), 2 Pt at 2.91 and 3.35 Å and 9 Zr at 3.21 to 3.43 Å", "Fe1": "8 Zr (2 at 2.58, 4 at 2.70 and 2 at 2.74 Å), 1 Fe at 2.82 Å and 1 Pt at 2.96 Å", "Fe2": "1 Fe at 2.10 Å and 8 Zr (2 at 2.56, 4 at 2.76 and 2 at 2.96 Å)", "Pt1": "12 Zr (4 at 2.89, 4 at 3.12 and 4 at 3.35 Å) [icosahedron]", "Pt2": "8 Zr (4 at 2.82 and 4 at 2.91 Å) and 2 Fe at 2.96 Å"}, "lowest_mixture_of_other_formulas": [{"formula": "Zr3Pt", "space_group": "I-42m", "share_of_atoms": 0.444, "formation_energy_eV_per_atom": -0.63, "structure_is_from": "our own calculations"}, {"formula": "ZrFe2", "space_group": "Fd-3m", "share_of_atoms": 0.333, "formation_energy_eV_per_atom": -0.199, "structure_is_from": "the Materials Project"}, {"formula": "Zr", "share_of_atoms": 0.222}], "energy_above_that_mixture_meV_per_atom": 113}, "structure": {"cell": {"a": 8.699, "b": 8.736, "c": 9.174}, "sites": [["Zr", "8l", 0, 0.3052, 0.2456], ["Zr", "8m", 0.1916, 0, 0.1728], ["Zr", "8n", 0.2763, 0.312, 0], ["Fe", "4g", 0, 0.1612, 0], ["Fe", "4i", 0, 0, 0.3853], ["Pt", "2b", 0, 0.5, 0.5], ["Pt", "2d", 0.5, 0, 0.5]], "relaxed_in": "r²SCAN", "before_relaxation": {"source": "a calculated one from the Alexandria database", "space_group": "Immm", "cell": {"a": 8.443, "b": 8.725, "c": 9.501}, "sites": [["Zr", "8l", 0, 0.3016, 0.2317], ["Zr", "8m", 0.1977, 0, 0.1686], ["Zr", "8n", 0.2992, 0.3151, 0], ["Fe", "4g", 0, 0.1619, 0], ["Fe", "4i", 0, 0, 0.365], ["Pt", "2b", 0, 0.5, 0.5], ["Pt", "2d", 0.5, 0, 0.5]]}}, "notes_on_the_results": {"notes": ["The magnetic order is undecided, since the lowest states are too close to rank with confidence."]}, "run_times": {"relaxation_and_ground_state": ["The learned potential PET-OMat, first guess at the structure, which DFT may not use (18 atoms): 8 s on 4 vCPUs (AMD EPYC).", "r²SCAN single point, 2 runs (18 atoms): 15 s (5×5×5 k-mesh, light settings) and 40 s (3×3×3 k-mesh, spin-polarised) on 4 vCPUs (Intel Xeon).", "r²SCAN single point, 33 runs: from 14 s (18 atoms, 108 k-points, spin-polarised, light settings) to 13 min (72 atoms, 64 k-points, spin-polarised) on 16 vCPUs, summing to 71 min.", "r²SCAN relaxation, 7 runs: from 61 s (18 atoms, 108 k-points, 6 steps) to 6.5 min (72 atoms, 36 k-points, spin-polarised, 6 steps) on 16 vCPUs, summing to 21 min.", "r²SCAN single point, 3 runs (18 atoms, spin-polarised, light settings): from 20 s (128 k-points) to 77 s (5×5×5 k-mesh) on 16 vCPUs, summing to 2.2 min.", "r²SCAN single point with band energies (18 atoms, 256 k-points, bands at 153 k-points, spin-polarised): 96 s on 16 vCPUs (Intel Xeon).", "r²SCAN single point with density of states (18 atoms, 4×4×4 k-mesh, 8×8×8 k-mesh for the density of states, spin-polarised): 51 s on 16 vCPUs (Intel Xeon).", "r²SCAN+SOC single point with density of states (18 atoms, 4×4×4 k-mesh, 8×8×8 k-mesh for the density of states): 2.8 min on 16 vCPUs (Intel Xeon).", "Together these used 27 vCPU-hours."]}}